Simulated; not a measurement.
{"formula": "La3CuGeSe7", "space_group": "P6_3", "property": "relaxed structure and ground state", "method": {"name": "vdW-DF-cx", "program": "VASP 6.6.1", "in_general": "The crystal is relaxed with density functional theory in VASP, a plane-wave PAW code, using vdW-DF-cx, a nonlocal van der Waals functional, with spin. DFT starts from a learned potential's guess (PET-MAD or PET-OMat) where that lies near the starting structure, and from the starting structure too where the guess goes far. A few collinear magnetic orders are tried wherever a moment survives, and the relaxation keeps the starting symmetry unless such an order lowers it. All this is at 0 K, for perfectly ordered crystals, without zero-point energy, spin–orbit coupling or a Hubbard U. VASP gives the energies, forces and stresses, and our own optimiser moves the atoms and the cell, with the stress corrected for the finite cutoff."}, "values": {"volume_Å3_per_atom": 24.96, "density_g_per_cm3": 6.13, "formation_energy_eV_per_atom": -1.439, "band_gap_eV": 1.11, "least_direct_gap_eV": 1.16, "magnetic_order": "none"}, "structure": {"cell": {"a": 10.647, "c": 6.103}, "sites": [["La", "6c", 0.1327, 0.3563, 0], ["Cu", "2a", 0, 0, 0.0263], ["Ge", "2b", "1/3", "2/3", 0.416], ["Se", "2b", "1/3", "2/3", 0.8001], ["Se", "6c", 0.0952, 0.2555, 0.5139], ["Se", "6c", 0.0963, 0.5767, 0.2634]], "relaxed_in": "vdW-DF-cx", "starting_structure": "a measured one from the Crystallography Open Database", "before_relaxation": {"space_group": "P6_3", "cell": {"a": 10.725, "c": 6.133}, "sites": [["La", "6c", 0.1296, 0.3563, 0], ["Cu", "2a", 0, 0, 0.0308], ["Ge", "2b", "1/3", "2/3", 0.4151], ["Se", "2b", "1/3", "2/3", 0.794], ["Se", "6c", 0.0925, 0.2543, 0.5158], ["Se", "6c", 0.1014, 0.5807, 0.2646]]}}, "measured": ["Measured at an unlisted temperature: a = 10.725 Å and c = 6.133 Å (Journal of Alloys and Compounds 335, 5, 2002; COD 1531982). The relaxed volume is 1.9% smaller. In the measured cell, the relaxed fractional coordinates put every atom within 0.05 Å of its measured place."], "notes_on_the_results": {"notes": ["Relaxed La₃CuGeSe₇: space group P6_3, 24 atoms in the primitive cell, 24.96 Å³ per atom, 6.13 g/cm³", "Neighbours: La has 8 Se at 2.96 to 3.27 Å and 1 Cu at 3.32 Å. Cu has 3 Se at 2.38 Å, 2 Cu at 3.05 Å and 3 La at 3.32 Å [CuSe₃ trigonal plane]. Ge has 4 Se (1 at 2.34 and 3 at 2.40 Å) [GeSe₄ tetrahedron, angles 106 to 113°]. Se1 has 1 Ge at 2.34 Å and 3 La at 3.15 Å. Se2 has 1 Cu at 2.38 Å and 4 La at 2.96 to 3.27 Å. Se3 has 1 Ge at 2.40 Å and 3 La (1 at 3.03, 1 at 3.13 and 1 at 3.21 Å). The shortest La–Ge distance is 3.86 Å.", "Formation energy: −1.439 eV per atom, from double hcp La (space group P6_3/mmc), fcc Cu (space group Fm-3m), Ge (space group Fd-3m) and trigonal Se (space group P3_121).", "Magnetism: no moments survive from a start with parallel spins.", "Band gap (vdW-DF-cx): 1.11 eV, indirect, from a point near k = (0, 0, 0.1) to a point near k = (0, 0, 0.34). At their nearest, the two edges' k-points lie 0.26 Å⁻¹ apart. The least direct gap is 1.16 eV, at a point near k = (0, 0, 0.33). Here k is in the reciprocal axes of the conventional cell."]}, "run_times": {"this_calculation": ["The learned potential PET-MAD, first guess at the structure, which DFT may not use (24 atoms): 16 s on 4 vCPUs (Intel Xeon).", "VASP, vdW-DF-cx single point, 2 runs (24 atoms): 2.4 min (12 k-points, spin-polarised, light settings) and 3.6 min (45 k-points) on 32 vCPUs (Intel Xeon).", "The learned potential PET-OMat, finite-difference Hessian to precondition DFT's relaxation (24 atoms): 12 s on 4 vCPUs (AMD EPYC).", "VASP, vdW-DF-cx relaxation (24 atoms, 12 k-points, 5 steps): 8.0 min on 32 vCPUs (Intel Xeon).", "VASP, vdW-DF-cx single point with band energies (24 atoms, 36 k-points, bands at 56 k-points): 17 min on 32 vCPUs (Intel Xeon).", "Together these used 16 vCPU-hours."]}}